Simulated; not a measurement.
{"about": "The threshold displacement energy is the least kinetic energy that one atom of a crystal has to be given for a defect to be left behind. It decides which ions and electrons damage the crystal in plasma etching, ion implantation and electron microscopy, and it depends strongly on the direction of the kick.", "case": "Ga, bonded to 4 As, in InGaAs2 (CuAu-ordered zinc blende structure), kicked in one direction (random direction 6, along [0.32 −1 −0.62], 23° from pointing at a bonded neighbour)", "series": ["Displacing Ga, bonded to 4 As, in InGaAs2 (CuAu-ordered zinc blende structure), as the kick's direction (indexed in pseudo-cubic axes) changes", "Displacing an atom X, bonded to 4 Z, in crystals AXZ2 of the CuAu-ordered zinc blende structure, with the kick's direction fixed (random direction 6, along [0.32 −1 −0.62], 23° from pointing at a bonded neighbour), as the crystal changes"], "method": "Born–Oppenheimer molecular dynamics in r²SCAN, in VASP (plane waves to 300 eV, the PAW files In_d_GW, Ga, As, one mean-value k-point, no spin, and Gaussian smearing of 0.1 eV), in a cell of 144 atoms at the lattice constants of r²SCAN. One atom of the relaxed crystal is given the kick, and our own velocity Verlet integrator moves the atoms on VASP's forces. Friction on the half of the atoms that lie farthest from the kick stands in for the rest of the crystal. A trajectory ends once every atom is back on a site of its own element, though not necessarily its first one, or once the damage has stopped changing. What is left is then relaxed, and counts as damage if an atom is still out of place and the cell lies over 0.5 eV above the perfect one. The kick is raised in strides of 20%, or more while no atom gets far, and the first stride that leaves damage is halved. Where an atom first went over 1.8 bonds and came back, at under two thirds of the threshold, the kicks 9.5% on either side are tried too. This ordered crystal stands in for the alloy in chips, which is random.", "limits": "The nuclei are classical and start at rest, with no thermal or zero-point motion, which would blur the threshold. The electrons stay in their lowest state without spin, so excited states and doping play no part. The cell as a whole is neutral, though a vacancy and an interstitial in it can take opposite charges. Damage counts as lasting if it's still there at the end, however small the barrier to its healing, so much of it may not survive at room temperature. A stronger kick doesn't always leave more damage, and a narrow window of damage can be missed between the kicks that were tried, or below them.", "tests_of_the_method": "The cell's size, the friction and the rules for ending a trajectory were tested without DFT, on 180 thresholds in eight classical models of Si, diamond, SiC, GaN, CdTe, quartz and MgO, against longer runs in cells of about 4,000 atoms with no friction, and with the damage relaxed in both. Of the thresholds for any damage, 60% were the same and 86% within 20%, but 8% differed by over a factor of 1.5, and those for a vacancy and an interstitial did about as well. In the same models a search in steps of 9.5% found a lower window of damage in a tenth of the cases, a median 30% lower. The PAW files' errors at short range are from two free atoms' energy in r²SCAN, in VASP at 400 eV, less that with all electrons, in PySCF. Of 24 relaxed vacancy–interstitial pairs that were drawn at random (in Al2O3, AlN, GaAs, Ge, MgO, Si3N4, SiC, SiGe, SiO2), and run for 0.5 ps at about 250 K, 24 lasted. ", "lab_check": "In tetrahedral semiconductors this method passed its check against measurements. It sets r²SCAN's least threshold for a vacancy and an interstitial, over 10 to 16 directions, against one study's least threshold for each atom, as measured by irradiation with electrons: Si in Si, 10.4 against 12.9 eV (−19%, Loferski and Rappaport, Phys. Rev. 111, 432 (1958)); Ge in Ge, 9.52 against 14.5 eV (−34%, Loferski and Rappaport, Phys. Rev. 111, 432 (1958)); C in diamond, 31.1 against 35 eV (−11%, Phys. Rev. B 14, 3690 (1976)); C in SiC (3C), 18 against 21 eV (−14%, Limoge, C. R. Physique 9, 370 (2008)); As in GaAs, 10.4 against 10 eV (+4%, Barry et al., IEEE Trans. Nucl. Sci. 37, 1726 (1990)); P in InP, 10.4 against 8 eV (+30%, Massarani and Bourgoin, Phys. Rev. B 34, 2470 (1986)); Ga in GaN, 23.7 against 19 eV (+25%, IEEE Trans. Nucl. Sci. (2002)). The median error is 19%, against a pass mark of 25%. Of the 13 pairs whose measured values differ by a factor of 1.5 or more, 11 are in the right order, against a mark of 80%, and the error in their log ratios is 32% of those ratios' size, against a mark of 50%. Our rule for an empty site was changed after InP's first results had been seen. That is 7 of the 14 atoms that were planned, and the rest were left out for their cost and their little use in chips. Indium in InP wasn't among them, as its two measurements disagree (3 to 4 eV, and 6.7), but our 10.4 eV is at least 55% over both, and with 6.7 the pairs' order would just miss its mark. Our damage may be among any element and has to last only a picosecond or less, whereas a measurement is put down to one element, and sees only defects that last far longer.", "crystal_in_r²SCAN": {"name": "InGaAs2 (CuAu-ordered zinc blende structure)", "axes_in_which_directions_are_indexed_Å": {"a": [4.153, 4.153, 0.0], "b": [-4.153, 4.153, 0.0], "c": [0.0, 0.0, 5.921]}, "volume_per_atom_Å³": 25.53, "masses_Da": {"In": 114.82, "Ga": 69.72, "As": 74.92}, "shortest_distance_between_the_supercell's_images_Å": 17.2, "the_struck_atom's_bonds_Å": {"As": [2.48, 2.48, 2.48, 2.48]}, "the_struck_atom's_Bader_charge": 0.68, "mean_Bader_charges": {"In": 0.78, "Ga": 0.68, "As": -0.73}}, "direction": {"name": "random direction 6, along [0.32 −1 −0.62], 23° from pointing at a bonded neighbour", "unit_vector": [0.764, -0.392, -0.513], "atoms_near_its_line": [{"element": "As", "ahead_Å": 0.12, "aside_Å": 2.48}, {"element": "As", "ahead_Å": 2.29, "aside_Å": 0.97}, {"element": "In", "ahead_Å": 3.92, "aside_Å": 1.43}]}, "threshold_displacement_energy_in_r²SCAN": {"for_any_lasting_damage": {"eV": 23.7, "between_eV": [22.6, 24.8]}, "for_a_vacancy_and_an_interstitial": {"eV": 23.7, "between_eV": [22.6, 24.8]}, "about": "Each is the middle of the two kicks that it lies between. The second needs an empty site: one that is left over when as many sites as possible are each given an atom of their own, within 0.8 of their shortest bond, or 0.65 for an atom of another element that has a nearer site. The second is usually sought up to three times the first, or 153 eV. The first also counts switched bonds and swapped atoms, if they cost over 0.5 eV. Either counts damage among any of the crystal's elements, and not only the struck one."}, "kicks_tried_in_r²SCAN": [{"kick_eV": 6.91, "outcome": "no damage: the crystal healed", "farthest_move_of_the_struck_atom_Å": 1.58, "most_kinetic_energy_of_another_atom_eV": 3.2, "fs": 335, "steps": 61, "drift_in_energy_as_percent_of_the_kick": 0.2}, {"kick_eV": 8.29, "outcome": "no damage: the crystal healed", "farthest_move_of_the_struck_atom_Å": 1.91, "most_kinetic_energy_of_another_atom_eV": 3.9, "fs": 359, "steps": 65, "drift_in_energy_as_percent_of_the_kick": 0.0}, {"kick_eV": 9.95, "outcome": "no damage: the crystal healed", "farthest_move_of_the_struck_atom_Å": 2.26, "most_kinetic_energy_of_another_atom_eV": 4.6, "fs": 370, "steps": 70, "drift_in_energy_as_percent_of_the_kick": 0.1}, {"kick_eV": 11.9, "outcome": "no damage: the crystal healed", "farthest_move_of_the_struck_atom_Å": 2.6, "most_kinetic_energy_of_another_atom_eV": 5.6, "fs": 637, "steps": 116, "drift_in_energy_as_percent_of_the_kick": -1.6}, {"kick_eV": 14.3, "outcome": "no damage: the crystal healed", "farthest_move_of_the_struck_atom_Å": 2.83, "most_kinetic_energy_of_another_atom_eV": 6.6, "fs": 657, "steps": 113, "drift_in_energy_as_percent_of_the_kick": -0.2}, {"kick_eV": 17.2, "outcome": "no damage: the crystal healed", "farthest_move_of_the_struck_atom_Å": 3.01, "most_kinetic_energy_of_another_atom_eV": 7.9, "fs": 648, "steps": 113, "drift_in_energy_as_percent_of_the_kick": -0.2}, {"kick_eV": 20.6, "outcome": "no damage: the crystal healed", "farthest_move_of_the_struck_atom_Å": 3.54, "most_kinetic_energy_of_another_atom_eV": 9.4, "fs": 620, "steps": 117, "drift_in_energy_as_percent_of_the_kick": -0.2}, {"kick_eV": 22.6, "outcome": "no damage: the crystal healed", "farthest_move_of_the_struck_atom_Å": 3.84, "most_kinetic_energy_of_another_atom_eV": 10.2, "fs": 920, "steps": 158, "drift_in_energy_as_percent_of_the_kick": 0.1}, {"kick_eV": 24.8, "outcome": "damage (empty sites: 1 In; atoms midway into an empty site, as part of a split vacancy: 1 In; atoms between sites or sharing one: 1 As and 1 In)", "farthest_move_of_the_struck_atom_Å": 4.17, "most_kinetic_energy_of_another_atom_eV": 11.0, "stored_energy_eV": 5.78, "fs": 1725, "steps": 268, "drift_in_energy_as_percent_of_the_kick": 0.1}], "course_of_the_weakest_damaging_kick_in_r²SCAN": {"kick_eV": 24.8, "columns": ["fs", "the struck atom's distance from its site, Å", "its kinetic energy, eV", "the cell's potential energy, eV"], "rows": [[5.4, 0.44, 23.64, 1.14], [8.21, 0.67, 21.64, 3.06], [12.76, 1.0, 15.71, 8.07], [18.35, 1.31, 9.75, 9.01], [27.12, 1.67, 9.19, 4.28], [40.0, 2.18, 8.03, 6.02], [58.37, 2.87, 4.57, 10.32], [87.13, 3.17, 0.05, 14.04], [128.64, 3.21, 0.25, 16.28], [194.22, 3.69, 0.48, 19.95], [296.24, 3.65, 0.31, 17.31], [436.59, 2.8, 0.28, 15.78], [654.65, 0.24, 0.21, 13.33], [982.46, 0.31, 0.19, 11.74], [1469.96, 0.45, 0.06, 9.47]], "highest_potential_energy": {"eV": 20.15, "as_percent_of_the_kick": 81, "fs": 179.2, "the_struck_atom's_distance_from_its_site_Å": 3.54}, "most_kinetic_energy_of_another_atom": {"element": "As", "eV": 11.01, "fs": 27.1}, "closest_approaches_Å": {"As–As": 2.09, "As–Ga": 1.64, "As–In": 2.17, "Ga–Ga": 2.23, "Ga–In": 2.09, "In–In": 2.33}, "error_of_the_PAW_files_for_two_free_atoms_that_close_as_percent_of_the_kick": {"As–As": -0.1, "As–Ga": 0.7, "As–In": 0.0, "Ga–In": -0.2, "In–In": -0.1}}, "what_it_leaves_in_r²SCAN": {"kick_eV": 24.8, "the_struck_atom_ends": "on its own site, 0.3 Å from its start", "empty_sites": [{"element": "In", "from_the_struck_atom's_site_Å": 4.17}], "atoms_out_of_place": 3, "those_atoms": [{"atom": "another As (number 22)", "moved_Å": 5.19, "nearest_site": "In", "from_that_site_Å": 1.55, "from_the_nearest_empty_site_or_its_periodic_image_Å": 4.45, "shares_that_site_with_number": 68, "neighbours_Å": [["As", 2.42], ["As", 2.44], ["In", 2.5]]}, {"atom": "another In (number 28)", "moved_Å": 1.38, "nearest_site": "As", "from_that_site_Å": 1.31, "from_the_nearest_empty_site_or_its_periodic_image_Å": 1.38, "neighbours_Å": [["Ga", 2.78], ["As", 2.78], ["Ga", 2.92], ["As", 3.0], ["In", 3.49]], "note": "It's the middle of a split vacancy."}, {"atom": "another In (number 68)", "moved_Å": 1.09, "nearest_site": "In", "from_that_site_Å": 1.09, "from_the_nearest_empty_site_or_its_periodic_image_Å": 4.35, "shares_that_site_with_number": 22, "neighbours_Å": [["As", 2.5], ["As", 2.5], ["As", 2.54]]}], "atoms_that_took_a_like_atom's_site": 0, "stored_energy_eV": 5.78, "stored_as_percent_of_the_kick": 23}, "energies_by_method": {"about": "Single points in VASP, without spin, on the r²SCAN structures from the kick of 24.8 eV, each less the perfect cell's energy in the same method. They show how far the methods agree on the energies behind the threshold, and aren't thresholds themselves.", "potential_energy_of_its_highest_frame": {"r²SCAN": {"eV": 20.15}, "PBEsol": {"eV": 17.44, "percent_over_r²SCAN": -13.4}, "RPBE": {"eV": 18.46, "percent_over_r²SCAN": -8.4}, "HSE06": {"eV": 20.57, "percent_over_r²SCAN": 2.1}, "with_other_settings": {"r²SCAN on four k-points": {"eV": 20.0, "percent_over_r²SCAN": -0.8}, "r²SCAN at 500 eV, with the PAW files In_d_GW, Ga_d_GW, As_GW": {"eV": 20.12, "percent_over_r²SCAN": -0.1}}, "the_methods_agree_on_its_sign": true}, "energy_stored_in_the_relaxed_damage": {"r²SCAN": {"eV": 5.78}, "PBEsol": {"eV": 4.97, "percent_over_r²SCAN": -14.1}, "RPBE": {"eV": 5.01, "percent_over_r²SCAN": -13.4}, "HSE06": {"eV": 5.92, "percent_over_r²SCAN": 2.3}, "with_other_settings": {"r²SCAN on four k-points": {"eV": 5.75, "percent_over_r²SCAN": -0.5}, "r²SCAN at 500 eV, with the PAW files In_d_GW, Ga_d_GW, As_GW": {"eV": 5.79, "percent_over_r²SCAN": 0.1}}, "the_methods_agree_on_its_sign": true}, "spin": "In r²SCAN, a start from parallel moments on the atoms around the damage finds no lower state with spin."}, "projectiles_from_r²SCAN's_threshold_for_any_damage": {"about": "The least energy with which each could hand a free atom of this element 23.7 eV, in one head-on collision. These aren't a real ion's thresholds: it loses energy on its way in and pushes on several atoms at once, but in a compound can hand on more by way of another element's atom.", "ions_eV": {"H": 422.0, "He": 115.0, "B": 51.0, "F": 35.2, "Ar": 25.6, "As": 23.7, "Xe": 26.2}, "electron_keV": 504.0}, "structures": {"about": "Lengths are in Å, positions are Cartesian, and atoms are counted from 0.", "primitive_cell": {"symbols": ["In", "Ga", "As", "As"], "cell": [[4.1531, 0.0, 0.0], [0.0, 4.1531, 0.0], [0.0, 0.0, 5.9211]], "positions": [[0.0, 0.0, 0.0], [2.0765, 2.0765, 2.9606], [0.0, 2.0765, 1.5979], [2.0765, 0.0, 4.3232]]}, "struck_atom_of_the_primitive_cell": 1, "supercell_in_primitive_vectors": [[3, 0, 2], [0, 3, 2], [-3, 0, 2]], "struck_atom_of_the_supercell": {"number": 1, "starts_at": [-6.23, 2.077, 14.803]}, "supercell_after_the_kick_of_24.8_eV": {"symbols": ["In", "Ga", "As", "As", "In", "Ga", "As", "As", "In", "Ga", "As", "As", "In", "Ga", "As", "As", "In", "Ga", "As", "As", "In", "Ga", "As", "As", "In", "Ga", "As", "As", "In", "Ga", "As", "As", "In", "Ga", "As", "As", "In", "Ga", "As", "As", "In", "Ga", "As", "As", "In", "Ga", "As", "As", "In", "Ga", "As", "As", "In", "Ga", "As", "As", "In", "Ga", "As", "As", "In", "Ga", "As", "As", "In", "Ga", "As", "As", "In", "Ga", "As", "As", "In", "Ga", "As", "As", "In", "Ga", "As", "As", "In", "Ga", "As", "As", "In", "Ga", "As", "As", "In", "Ga", "As", "As", "In", "Ga", "As", "As", "In", "Ga", "As", "As", "In", "Ga", "As", "As", "In", "Ga", "As", "As", "In", "Ga", "As", "As", "In", "Ga", "As", "As", "In", "Ga", "As", "As", "In", "Ga", "As", "As", "In", "Ga", "As", "As", "In", "Ga", "As", "As", "In", "Ga", "As", "As", "In", "Ga", "As", "As", "In", "Ga", "As", "As"], "cell": [[12.4592, 0.0, 11.8422], [0.0, 12.4592, 11.8422], [-12.4592, 0.0, 11.8422]], "positions": [[-8.35, 0.02, 11.88], [-6.28, 2.23, 14.55], [-8.45, 2.11, 13.42], [-6.17, 0.12, 16.01], [-8.21, 4.15, 11.78], [-6.2, 6.22, 14.83], [-8.28, 6.2, 13.44], [-6.25, 4.15, 16.17], [-8.32, 4.15, 17.75], [-6.24, 6.22, 20.74], [-8.28, 6.26, 19.32], [-6.31, 4.14, 22.1], [-8.29, 8.34, 17.73], [-6.22, 10.38, 20.79], [-8.28, 10.35, 19.43], [-6.22, 8.29, 22.12], [-4.18, -0.04, 5.88], [-2.19, 2.16, 8.74], [-4.26, 2.04, 7.43], [-2.03, 0.1, 10.21], [-4.11, -0.05, 11.74], [-2.24, 2.13, 14.61], [0.02, 3.25, 10.58], [-2.16, 0.07, 16.13], [-4.2, -0.01, 17.75], [-2.08, 2.07, 20.74], [-4.15, 2.06, 19.37], [-2.07, -0.02, 22.1], [-4.3, 3.25, 12.88], [-2.21, 6.25, 14.99], [-4.14, 5.96, 13.47], [-2.09, 4.12, 16.21], [-4.18, 4.14, 17.78], [-2.08, 6.23, 20.74], [-4.16, 6.22, 19.39], [-2.09, 4.15, 22.1], [-4.14, 8.1, 11.87], [-2.1, 10.36, 14.79], [-4.15, 10.26, 13.41], [-2.12, 8.36, 16.26], [-4.2, 8.33, 17.84], [-2.07, 10.4, 20.76], [-4.16, 10.41, 19.41], [-2.06, 8.32, 22.1], [-4.13, 8.34, 23.69], [-2.04, 10.44, 26.65], [-4.13, 10.45, 25.3], [-2.09, 8.33, 27.98], [-0.01, -0.02, 0.02], [1.99, 2.08, 2.96], [-0.06, 2.08, 1.59], [2.07, -0.01, 4.31], [-0.01, -0.02, 5.88], [2.17, 2.01, 8.68], [-0.02, 2.06, 7.45], [2.12, 0.03, 10.2], [0.06, 0.17, 11.81], [2.26, 1.99, 15.03], [0.12, 1.78, 13.91], [2.16, -0.09, 16.31], [-0.05, 0.03, 17.73], [2.07, 2.09, 20.74], [0.0, 2.06, 19.38], [2.06, 0.0, 22.09], [-0.01, 4.14, 5.88], [2.07, 6.34, 8.74], [-0.02, 6.24, 7.45], [2.16, 4.18, 9.93], [0.06, 4.12, 12.93], [2.14, 6.3, 14.96], [-0.03, 6.48, 13.74], [2.11, 4.16, 16.25], [-0.01, 4.14, 17.8], [2.09, 6.23, 20.74], [0.0, 6.23, 19.38], [2.11, 4.16, 22.09], [0.01, 4.16, 23.69], [2.1, 6.23, 26.63], [0.01, 6.25, 25.27], [2.07, 4.16, 27.99], [-0.02, 8.28, 11.8], [2.08, 10.37, 14.82], [0.0, 10.34, 13.44], [2.14, 8.36, 16.29], [0.0, 8.31, 17.81], [2.1, 10.4, 20.72], [0.0, 10.41, 19.38], [2.09, 8.32, 22.08], [0.03, 8.35, 23.7], [2.08, 10.39, 26.64], [0.02, 10.47, 25.25], [2.08, 8.31, 27.99], [-0.02, 8.33, 29.57], [2.05, 10.41, 32.56], [-0.03, 10.4, 31.18], [2.07, 8.32, 33.91], [4.24, -0.03, 5.79], [6.25, 2.05, 8.89], [4.26, 2.02, 7.41], [6.25, -0.02, 10.26], [4.16, -0.01, 11.84], [6.24, 2.09, 14.79], [4.15, 2.06, 13.45], [6.21, -0.01, 16.13], [4.24, -0.03, 17.87], [6.23, 2.15, 20.79], [4.17, 2.09, 19.41], [6.19, 0.04, 22.12], [4.04, 4.15, 11.86], [6.22, 6.24, 14.79], [4.11, 6.24, 13.45], [6.22, 4.17, 16.15], [4.19, 4.17, 17.83], [6.32, 6.13, 20.86], [4.23, 6.2, 19.46], [6.54, 4.06, 22.32], [4.14, 8.31, 11.84], [6.22, 10.43, 14.8], [4.14, 10.38, 13.44], [6.23, 8.33, 16.14], [4.24, 8.29, 17.86], [6.25, 10.36, 20.75], [4.2, 10.42, 19.36], [6.25, 8.27, 22.12], [4.16, 8.28, 23.69], [6.23, 10.37, 26.62], [4.15, 10.37, 25.27], [6.25, 8.32, 28.0], [8.32, -0.07, 11.86], [10.34, 2.08, 14.79], [8.29, 2.05, 13.42], [10.37, -0.01, 16.14], [8.27, 4.15, 11.84], [10.38, 6.24, 14.79], [8.3, 6.25, 13.43], [10.36, 4.16, 16.15], [8.29, 4.16, 17.74], [10.38, 6.19, 20.68], [8.3, 6.23, 19.35], [10.23, 4.14, 22.07], [8.3, 8.31, 17.75], [10.37, 10.37, 20.73], [8.29, 10.38, 19.36], [10.36, 8.26, 22.06]]}}, "run_times": ["r²SCAN relaxation of the crystal's own cell in VASP (4 atoms): 435 s on 16 vCPUs (Intel Xeon).", "r²SCAN relaxation in VASP (144 atoms): 983 s on 32 vCPUs (AMD EPYC).", "a leg of a r²SCAN trajectory in VASP, 32 runs (144 atoms): 1,076 to 3,751 s each on 32 vCPUs (AMD EPYC, Intel Xeon).", "r²SCAN relaxation after a trajectory, in VASP (144 atoms): 1,701 s on 32 vCPUs (AMD EPYC).", "single points in VASP (r²SCAN, PBEsol, RPBE), 3 runs (144 atoms): 398 to 611 s each on 32 vCPUs (AMD EPYC).", "single point in VASP (r²SCAN), 7 runs (144 atoms): 643 to 2,290 s each on 32 vCPUs (AMD EPYC, Intel Xeon).", "single points in VASP (r²SCAN, HSE06), 3 runs (144 atoms): 6,576 to 8,226 s each on 32 vCPUs (AMD EPYC, Intel Xeon).", "r²SCAN single point in VASP, with Bader's charges by critic2 (144 atoms): 457 s on 32 vCPUs (Intel Xeon)."]}